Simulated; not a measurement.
{"formula": "BaPdCu2Ga4", "space_group": "R-3m", "property": "Bader charges", "method": {"name": "r²SCAN, with Bader's analysis of the density", "program": "our DFT code", "known_error": "In our tests on over 100 crystals, our DFT code's and VASP's mean charges of an element differed by 0.01 e in the median, and by about 0.3 e at most, in perchlorates, where our DFT code's match a calculation with all the electrons."}, "notes": ["Sites are numbered by element in the order of the structure's list, and are given only where an element's atoms differ by 0.05 e or more.", "A Bader charge is not an oxidation state: in a salt it's usually smaller, and in an alloy it also counts how the atoms share the space.", "Our own script averages the atoms' charges, and gives any maximum of the density on a bond between two like atoms of a non-metal or metalloid to those atoms.", "Electrons between the atoms, as in an electride, count as an atom's unless the density has a maximum there."], "structure": {"cell": {"a": 4.202, "c": 29.739}, "sites": [["Ba", "3a", 0, 0, 0], ["Pd", "3b", 0, 0, 0.5], ["Cu", "6c", 0, 0, 0.2244], ["Ga", "6c", 0, 0, 0.1296], ["Ga", "6c", 0, 0, 0.4113]], "relaxed_in": "r²SCAN", "starting_structure": "a calculated one from the Alexandria database"}, "values": {"mean_charges_e": {"Ba": 1.2, "Pd": -0.64, "Cu": -0.26, "Ga": -0.01}, "charges_of_unlike_sites_e": {"Ga1": 0.26, "Ga2": -0.27}, "mean_basin_volumes_Å3": {"Ba": 29.1, "Pd": 17.3, "Cu": 15.6, "Ga": 18.5}}, "ground_state": {"method": "r²SCAN", "program": "our DFT code", "energy_above_hull_meV_per_atom": 95, "magnetic_order": "none"}, "run_times": {"this_property": ["Our DFT code, r²SCAN single point with Bader charges (8 atoms, 722 k-points): 39 s on 4 vCPUs (Intel Xeon)."]}}